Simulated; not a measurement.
{"formula": "TbCrO3", "space_group": "Pnma", "property": "band gap", "method": {"name": "HSE06, without phonons or spin–orbit coupling", "program": "our DFT code", "known_error": "In our tests on 44 magnetic insulators of 3d metals, HSE06 missed the measured gap, mostly an edge of absorption, by 0.7 eV on average, and was usually too wide."}, "notes": ["Real 4f levels can lie within the gap, and absorb light below it.", "Excitations within a partly filled d shell can absorb light far below this gap.", "Coordinates of k are in the reciprocal axes of the conventional cell.", "The remaining notes are on the crystal's structure and ground state.", "Tb is calculated as trivalent, with its 4f electrons held in the core, so their moment and levels are left out. Its PAW file is pslibrary's, regenerated with an added f projector that was set by agreement with VASP.", "r²SCAN+U can choose the wrong magnetic order, or give one to a crystal that really has none."], "values": {"band_gap_eV": 4.41, "gap_type": "indirect", "valence_top_at": "zone-boundary point k = (0.5, 0, 0.5)", "conduction_bottom_at": "Γ", "least_direct_gap_eV": 4.5, "least_direct_gap_at": "zone-boundary point k = (0.5, 0, 0.5)", "sizes_of_the_largest_moments_within_atomic_spheres_μB": {"Cr": 2.41}}, "measured": ["The measured optical gap is 3.27 eV, from a Tauc plot for a direct gap, at an unstated temperature, by diffuse reflectance, on a powder, taken here to be of the form with space group Pnma (Shi et al., Physical Review B, 2022). The calculation holds the 4f electrons of Tb in the core, and so leaves out their levels, which may set a measured gap.", "A measured optical gap includes the effect of vibrations, which usually narrow it, by as much as 1 eV in the widest gaps. The exciton's binding lowers it too, and only some calculations include that. It can lie above a calculated one where the gap is indirect or forbidden, or where it is read from a Tauc plot, which depends on the kind of transition that is assumed.", "Measured: band gap 3.27 eV (powder, UV-Vis diffuse reflectance).", "Measured: ordered moment 2.85 μB (for Cr, 4.2 K).", "Measured: ordered moment 2.9 μB (orthorhombic perovskite, for Cr, neutron diffraction)."], "structure": {"cell": {"a": 5.535, "b": 7.563, "c": 5.259}, "sites": [["Tb", "4c", 0.0659, 0.25, 0.4825], ["Cr", "4a", 0, 0, 0], ["O", "4c", 0.4669, 0.25, 0.6031], ["O", "8d", 0.1996, 0.553, 0.6953]], "relaxed_in": "r²SCAN+U (U = 1 eV on Cr)", "starting_structure": "a calculated one from the Materials Project"}, "ground_state": {"method": "r²SCAN+U", "program": "our DFT code", "energy_above_hull_meV_per_atom": 0, "band_gap_eV": 2.98, "magnetic_order_without_4f_moments": "antiferromagnetic"}, "notes_on_the_results": {"notes": ["The remaining notes are on the crystal's structure and ground state.", "Tb's filled 4f level can really lie above the anions' bands, and narrow the gap greatly. Tb₂O₃'s measured optical gap is 3.8 eV (quoted by Gillen et al., arXiv:1208.0503), while in our test HSE06 gave 5.1 with Tb's 4f shell frozen."]}, "run_times": {"this_property": ["Our DFT code, HSE06 single point with band energies (20 atoms, 32 k-points, bands at 2 k-points, spin-polarised): 3.3 min on 16 vCPUs (AMD EPYC)."]}}